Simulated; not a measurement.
{"material": "amorphous Ge₂₇Se₇₃", "family": "infrared chalcogenide glasses", "design": {"base": "Se", "second": "Ge", "second_percent": 27, "third": null, "third_percent": 0, "fourth": null, "fourth_percent": 0}, "nominal_atomic_percent": {"Ge": 27.0, "Se": 73.0}, "method": "One cell of this glass, which learned potentials quenched from the melt and DFT then relaxed. One cell's values scatter about the glass's. The melts were cooled under a load, which was chosen to bring six trial glasses near their measured densities. So fast a quench leaves more disorder than a real glass has, and the composition may really crystallise or unmix. VASP then calculated the cells in r²SCAN+rVV10 at one k-point, without spin. A cell counts as relaxed if no force is over 0.15 eV/Å. A learned potential proposes how the ions follow a strain or a field, and directions in which it slides are pinned. That can leave one cell's modulus a fifth too high. The moduli are Voigt's averages, an upper bound. Neighbours are counted within 0.4 Å of the sum of their covalent radii but not across four-membered rings, and their means are over the atoms. The mean bond length averages each kind of bond's median. The formation energy is from the elements' crystals and molecules, whose runs had their own cutoff and k-meshes, with no correction. The electrons' responses are plain r²SCAN's. The spectrum is of independent electrons on a finer mesh, with the empty bands raised by HSE06's shift. Tauc's line is fitted where α is 100,000 to 400,000 per cm. The index is at 1550 nm, from that spectrum alone. The index leaves out the defects' absorption, below the Tauc gap or under 0.25 eV in r²SCAN. A nearly gapless cell's index can be a fifth from the others'.", "check_against_measurements": {"summary": "Against measurements on chalcogenide films and glasses, this method's mean error, and its root-mean-square error in a change, were: density 3% low and 4% (32 cases, and 1 with no value); Young's modulus 14% low and 20% (32 cases); index 7% high and 11% (18 cases); dielectric constant κ 4% high and 24% (8 cases, and 2 with no value); Tauc gap 22% low and 29% (27 cases). Over amorphous materials of all sorts, they were 1% high and 2% for 50 bond lengths, and 1% high and 13% for 53 coordination numbers. Between like materials the Tauc gap did no better than predicting no change. There were too few cases to judge dielectric constant κ. No formation energy or thermal conductivity was compared.", "properties": {"density": {"bar": "met", "least_change_taken_as_resolved": "10%"}, "Young's modulus": {"bar": "missed, with an error in a change of 20%, against a bar of 13% and 44% for predicting no change", "least_change_taken_as_resolved": "22%"}, "refractive index": {"bar": "missed, with an error in a change of 11%, against a bar of 3.5% and 22% for predicting no change", "least_change_taken_as_resolved": "13%"}, "mean bond length": {"bar": "missed, with an error in a change of 2.7% among films, against a bar of 2% and 22% for predicting no change", "least_change_taken_as_resolved": "4%"}, "mean coordination number": {"bar": "missed, with an error in a change of 13% (15% among films), against a bar of 10% and 69% for predicting no change", "least_change_taken_as_resolved": "17%"}}, "failed": {"Tauc gap, between like materials": "an error in a change of 29%, against a bar of 9% and 24% for predicting no change"}}, "atoms_in_the_cell": {"Ge": 27, "Se": 73}, "density_g_per_cm3": 4.211, "youngs_modulus_gpa": 16.517, "mean_coordination": 2.52, "mean_bond_length_angstrom": 2.376, "formation_energy_ev_per_atom": -0.157, "bulk_modulus_gpa": 11.556, "shear_modulus_gpa": 6.545, "failures": [], "structure_from_the_learned_potential": {"cubic_cell_side_angstrom": 14.454, "positions_angstrom": {"Ge": [[8.972, 4.151, 7.966], [3.57, 12.7, 8.112], [7.573, 1.082, 13.805], [9.008, 12.795, 11.919], [8.425, 10.349, 5.371], [3.383, 11.395, 11.237], [5.271, 9.092, 5.317], [0.093, 5.322, 5.228], [11.649, 14.092, 3.349], [11.547, 2.026, 7.621], [9.833, 9.917, 10.184], [13.077, 1.793, 10.689], [0.227, 1.96, 13.791], [2.421, 5.08, 12.638], [11.472, 10.617, 7.307], [5.253, 5.328, 10.792], [2.162, 2.767, 7.029], [2.301, 6.952, 2.949], [11.002, 4.249, 4.841], [9.302, 2.207, 2.206], [3.773, 1.812, 4.59], [10.067, 7.649, 12.968], [0.723, 10.19, 1.738], [13.245, 11.636, 4.307], [2.811, 11.925, 14.156], [13.345, 5.103, 12.499], [5.732, 1.205, 2.348]], "Se": [[1.359, 10.663, 10.197], [13.322, 8.762, 2.335], [8.769, 4.411, 5.611], [6.282, 14.065, 0.734], [1.687, 1.044, 5.442], [12.319, 6.206, 5.164], [9.32, 8.241, 4.703], [8.447, 8.474, 11.454], [8.902, 11.449, 13.771], [6.793, 9.773, 6.984], [9.087, 6.143, 0.024], [2.712, 8.861, 1.651], [13.091, 9.794, 5.796], [1.26, 12.497, 8.745], [4.274, 5.754, 14.018], [7.392, 11.527, 3.601], [5.933, 9.77, 3.091], [6.073, 6.124, 8.721], [2.932, 5.419, 10.357], [3.858, 12.182, 5.807], [3.477, 12.578, 1.767], [8.044, 2.128, 8.779], [9.48, 0.799, 7.493], [12.744, 1.417, 2.161], [6.503, 3.227, 13.637], [8.343, 6.003, 9.276], [4.152, 3.615, 6.07], [0.481, 11.238, 14.107], [0.656, 6.584, 13.084], [7.933, 7.719, 1.332], [11.163, 13.861, 12.057], [12.306, 11.951, 9.124], [5.636, 6.921, 12.515], [0.9, 5.416, 1.791], [2.415, 2.838, 13.432], [0.764, 3.821, 3.511], [4.955, 11.356, 9.483], [10.77, 1.59, 11.179], [9.882, 11.996, 6.188], [14.084, 3.961, 10.563], [10.362, 8.733, 8.186], [11.981, 10.556, 11.017], [11.662, 11.876, 2.522], [11.228, 4.12, 8.665], [12.801, 7.965, 0.243], [11.508, 6.329, 11.567], [4.428, 0.49, 8.393], [14.374, 0.39, 12.037], [9.835, 1.338, 0.083], [12.854, 13.717, 5.389], [0.356, 0.621, 1.334], [11.015, 9.597, 13.982], [12.893, 3.518, 14.192], [3.634, 2.304, 2.282], [7.379, 0.068, 11.687], [9.472, 0.491, 3.845], [8.563, 11.837, 9.763], [3.961, 10.071, 13.072], [5.623, 0.321, 4.552], [7.134, 3.145, 2.29], [12.35, 2.405, 5.424], [0.504, 4.426, 7.392], [13.438, 0.924, 8.514], [4.603, 6.216, 3.144], [3.125, 13.463, 12.346], [5.135, 6.716, 5.35], [10.67, 4.153, 2.497], [3.149, 9.953, 5.945], [9.712, 8.763, 2.469], [1.321, 7.363, 5.059], [2.631, 1.754, 9.147], [5.836, 3.081, 11.317], [0.993, 11.81, 3.453]]}}, "structure_relaxed_by_dft": {"cubic_cell_side_angstrom": 14.497, "positions_angstrom": {"Ge": [[9.001, 4.154, 7.95], [3.616, 12.898, 8.32], [7.459, 1.048, 13.825], [8.839, 12.784, 11.945], [8.474, 10.394, 5.36], [3.486, 11.62, 11.469], [5.288, 9.168, 5.508], [0.108, 5.325, 5.164], [11.777, 14.113, 3.216], [11.561, 1.99, 7.592], [9.886, 9.972, 10.143], [13.073, 1.674, 10.697], [0.186, 1.956, 13.775], [2.386, 5.061, 12.628], [11.554, 10.65, 7.219], [5.26, 5.294, 10.837], [2.14, 2.838, 7.077], [2.402, 6.905, 2.962], [11.039, 4.203, 4.804], [9.315, 2.186, 2.163], [3.765, 1.831, 4.645], [10.11, 7.646, 12.946], [0.766, 10.01, 1.685], [13.436, 11.659, 4.195], [2.804, 12.045, 14.351], [13.324, 5.053, 12.443], [5.751, 1.182, 2.439]], "Se": [[1.432, 10.936, 10.445], [13.351, 8.704, 2.275], [8.81, 4.382, 5.589], [6.423, 14.011, 0.901], [1.693, 1.064, 5.532], [12.36, 6.171, 5.03], [9.386, 8.301, 4.664], [8.503, 8.552, 11.444], [8.723, 11.504, 13.811], [6.903, 9.889, 7.067], [9.106, 6.188, 0.003], [2.669, 8.645, 1.368], [13.232, 9.837, 5.719], [1.361, 12.87, 9.13], [4.215, 5.728, 14.05], [7.319, 11.575, 3.666], [5.806, 9.825, 3.255], [6.121, 6.139, 8.793], [2.937, 5.462, 10.37], [3.751, 12.217, 6.043], [3.379, 12.805, 1.956], [8.054, 2.149, 8.775], [9.467, 0.79, 7.488], [12.814, 1.476, 2.14], [6.267, 3.13, 13.746], [8.399, 5.997, 9.3], [4.127, 3.67, 6.09], [0.508, 11.303, 14.232], [0.584, 6.548, 12.999], [7.992, 7.832, 1.25], [11.021, 13.807, 12.206], [12.395, 11.957, 9.042], [5.603, 6.896, 12.558], [1.023, 5.371, 1.78], [2.374, 2.807, 13.379], [0.837, 3.787, 3.507], [5.037, 11.596, 9.699], [10.727, 1.407, 11.146], [9.994, 12.053, 6.086], [14.072, 3.847, 10.546], [10.406, 8.79, 8.124], [12.045, 10.584, 10.956], [11.936, 11.907, 2.347], [11.26, 4.069, 8.658], [12.903, 8.064, 0.08], [11.5, 6.298, 11.513], [4.476, 0.641, 8.455], [14.341, 0.299, 12.088], [9.739, 1.513, 14.425], [13.035, 13.734, 5.236], [0.383, 0.683, 1.306], [11.095, 9.591, 13.932], [12.881, 3.494, 14.173], [3.675, 2.324, 2.324], [7.244, 0.048, 11.702], [9.54, 0.354, 3.67], [8.615, 11.91, 9.722], [4.129, 10.301, 13.312], [5.598, 0.305, 4.64], [7.144, 3.109, 2.332], [12.364, 2.343, 5.389], [0.439, 4.469, 7.363], [13.45, 0.869, 8.498], [4.72, 6.309, 3.275], [3.136, 13.667, 12.647], [5.113, 6.789, 5.518], [10.689, 4.116, 2.455], [3.193, 9.947, 6.328], [9.764, 8.858, 2.419], [1.328, 7.388, 5.009], [2.658, 1.887, 9.221], [5.662, 3.011, 11.41], [1.271, 11.473, 3.521]]}}, "run_times": ["melt and quench on a learned NEP in LAMMPS, and an anneal on PET-MAD-S 1.6, 6 runs (100 atoms): 756 to 810 s each on 4 vCPUs (AMD EPYC, Intel Xeon).", "r²SCAN+rVV10 relaxation in VASP, 6 runs (100 atoms): 324 to 1,187 s each on 16 vCPUs (AMD EPYC, Intel Xeon).", "r²SCAN response to a field in VASP, 4 runs (100 atoms): 1,143 to 2,182 s each on 16 vCPUs (AMD EPYC, Intel Xeon).", "r²SCAN+rVV10 force constants in VASP, 4 runs (100 atoms): 451 to 739 s each on 16 vCPUs (AMD EPYC, Intel Xeon).", "r²SCAN+rVV10 elastic constants in VASP, 6 runs (100 atoms): 774 to 1,617 s each on 16 vCPUs (AMD EPYC, Intel Xeon).", "HSE06 levels in VASP, 4 runs (100 atoms): 149 to 304 s each on 16 vCPUs (AMD EPYC, Intel Xeon).", "r²SCAN optical spectrum in VASP, 4 runs (100 atoms): 479 to 614 s each on 16 vCPUs (AMD EPYC, Intel Xeon)."]}